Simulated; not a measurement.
{"formula": "Sc6Rh5Sn", "space_group": "Immm", "property": "relaxed structure and formation energy", "method": {"name": "r²SCAN", "program": "dft", "known_error": "On alloys and other crystals with few anions or none in our tests, it missed measured formation enthalpies by 0.05 eV per atom and volumes by 1.5% on average. Its competing phases and elements may have used any of our builds. Put on one zero, their energies agreed within 0.13 meV per atom in nine of ten, but about one magnetic run in fifty ended in another state."}, "notes": ["A learned potential took the relaxation's first steps, and DFT finished it. No distortion of lower symmetry was looked for, except any that an order of spins or orbitals brings, so the crystal may be unstable against one.", "The values with spin–orbit coupling rest on a further run, with no atom moved. All the others leave it out.", "The hull is built from a list of measured and predicted phases of these elements, in the same method. Most of those were relaxed by a learned potential and then loosely by DFT, which in a few left the potential's cell as it was.", "In our tests the cohesive energies of 22 transition metals missed by 0.4 eV per atom on average, and a compound carries its elements' errors in proportion.", "The states at the Fermi level are averaged over about 0.1 eV.", "A label such as Sc1 counts that element's sites, in the structure's order.", "The formation energy is relative to hcp Sc (ferromagnetic in r²SCAN, unlike the real metal; the moments lower that metal by about 40 meV per Sc atom), fcc Rh and grey Sn.", "Our list of phases has no other structure of this formula, so none was compared.", "r²SCAN puts grey tin, the reference for Sn, about 0.1 eV per atom too far below white tin, the metal (against the real difference in Mehl et al., arXiv:2010.07168). So a metal's formation energy can be about 0.1 eV too high for each Sn atom, as our fit to measured intermetallics also finds, with a wide scatter. That changes its energy above the hull only where elemental Sn is a competing phase."], "values": {"formation_energy_eV_per_atom": -0.934, "energy_above_hull_meV_per_atom": 81, "cohesive_energy_eV_per_atom": 5.49, "band_gap_eV": 0.0, "states_at_fermi_level_per_eV_per_atom": 0.4, "unenhanced_sommerfeld_coefficient_mJ_per_K2_per_mol_of_atoms": 0.95, "density_g_per_cm3": 7.13, "volume_Å3_per_atom": 17.52, "magnetic_order": "none", "formation_energy_with_spin_orbit_eV_per_atom": -0.931, "band_gap_with_spin_orbit_eV": 0.0, "states_at_fermi_level_with_spin_orbit_per_eV_per_atom": 0.4, "dimensions_of_bonding": 3, "is_polar": false, "nearest_neighbours_Å": {"Sc–Rh": 2.76, "Sc–Sn": 2.9}, "neighbours": {"Sc1": "6 Rh (2 at 2.76, 2 at 2.78 and 2 at 2.88 Å), 2 Sn at 2.90 Å and 6 Sc (1 at 3.04, 4 at 3.33 and 1 at 3.52 Å)", "Sc2": "7 Rh at 2.76 to 2.88 Å, 1 Sn at 2.94 Å and 6 Sc at 3.15 to 3.39 Å", "Rh1": "8 Sc (4 at 2.76 and 4 at 2.88 Å), 4 Rh at 3.28 Å and 2 Sn at 3.28 Å", "Rh2": "8 Sc (2 at 2.78, 2 at 2.79 and 4 at 2.80 Å) and 6 Rh at 3.28 Å", "Rh3": "8 Sc (2 at 2.76, 4 at 2.86 and 2 at 2.88 Å), 2 Sn at 3.25 Å and 4 Rh at 3.28 Å", "Sn": "8 Sc (4 at 2.90 and 4 at 2.94 Å) and 6 Rh (4 at 3.25 and 2 at 3.28 Å)"}, "lowest_mixture_of_other_formulas": [{"formula": "ScRh", "space_group": "Pm-3m", "share_of_atoms": 0.756, "formation_energy_eV_per_atom": -1.075, "structure_is_from": "the Materials Project"}, {"formula": "Sc5Sn3", "space_group": "P6_3/mcm", "share_of_atoms": 0.154, "formation_energy_eV_per_atom": -0.753, "structure_is_from": "the Materials Project"}, {"formula": "Sc2Rh3Sn2", "space_group": "R3m", "share_of_atoms": 0.09, "formation_energy_eV_per_atom": -0.962, "structure_is_by_analogy": true}], "energy_above_that_mixture_meV_per_atom": 81}, "structure": {"cell": {"a": 4.613, "b": 6.564, "c": 13.889}, "sites": [["Sc", "4g", 0, 0.2319, 0], ["Sc", "8l", 0, 0.258, 0.3271], ["Rh", "2b", 0, 0.5, 0.5], ["Rh", "4i", 0, 0, 0.1679], ["Rh", "4j", 0.5, 0, 0.3354], ["Sn", "2c", 0.5, 0.5, 0]], "relaxed_in": "r²SCAN", "before_relaxation": {"source": "a calculated one from the Alexandria database", "space_group": "Immm", "cell": {"a": 4.605, "b": 6.683, "c": 13.872}, "sites": [["Sc", "4g", 0, 0.2314, 0], ["Sc", "8l", 0, 0.2585, 0.3275], ["Rh", "2b", 0, 0.5, 0.5], ["Rh", "4i", 0, 0, 0.168], ["Rh", "4j", 0.5, 0, 0.3357], ["Sn", "2c", 0.5, 0.5, 0]]}}, "notes_on_the_results": {"notes": ["No lower state came from starting with parallel or opposed spins."]}, "run_times": {"relaxation_and_ground_state": ["The learned potential PET-MAD, first guess at the structure, which DFT may not use (12 atoms): 11 s on 4 vCPUs (Intel Xeon).", "r²SCAN single point, 9 runs (12 atoms): from 7 s (48 k-points, spin-polarised) to 70 s (160 k-points, spin-polarised, light settings) on 4 vCPUs, summing to 4.2 min.", "r²SCAN single point, 2 runs: 5 s (12 atoms, 432 k-points) and 33 s (24 atoms, 80 k-points, spin-polarised, light settings) on 16 vCPUs.", "r²SCAN relaxation (12 atoms, 200 k-points, 5 steps): 14 s on 16 vCPUs (Intel Xeon).", "r²SCAN single point with band energies (12 atoms, 192 k-points, bands at 175 k-points): 20 s on 16 vCPUs (Intel Xeon).", "r²SCAN single point with density of states (12 atoms, 135 k-points, 1,080-point k-mesh for the density of states): 24 s on 16 vCPUs (Intel Xeon).", "r²SCAN+SOC single point with density of states (12 atoms, 135 k-points, 1,080-point k-mesh for the density of states): 63 s on 16 vCPUs (Intel Xeon).", "Together these used 60 vCPU-minutes."]}}